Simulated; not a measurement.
{"formula": "La5Si3N9", "space_group": "Cmce", "property": "surface energy and band edges", "of": {"face": "(0 0 1)", "terminations": ["La, with N at 0.17 Å beneath it as cut", "N, with Si at 0.43 Å beneath it as cut"]}, "method": {"name": "r²SCAN on a slab", "program": "dft"}, "notes": ["The cut breaks 21.3 La–N (2.52 to 2.97 Å) and 1.6 Si–N (1.75 Å) bonds per nm², for the two new faces together.", "The slab's two sides differ, so its energy and stress are their means, and any pair of numbers is in the order of the terminations.", "The slab is bare and stoichiometric. A learned potential (PET-OMat) chose its cut.", "The remaining notes are on the crystal's structure and ground state.", "The gap in r²SCAN is typically 20 to 30% too narrow, by our tests."], "caution": "Some of these results are doubtful; see the notes after them.", "values": {"mean_surface_energy_J_per_m2": null, "ionisation_energy_eV": null, "electron_affinity_eV": null}, "structure": {"cell": {"a": 10.677, "b": 11.435, "c": 16.032}, "sites": [["La", "8d", 0.2068, 0, 0], ["La", "8f", 0, 0.0038, 0.3863], ["La", "8f", 0, 0.0179, 0.8378], ["La", "16g", 0.2106, 0.2436, 0.6305], ["Si", "8e", 0.25, 0.0357, 0.25], ["Si", "8f", 0, 0.2223, 0.2737], ["Si", "8f", 0, 0.2381, 0.4824], ["N", "8f", 0, 0.1365, 0.0444], ["N", "8f", 0, 0.1626, 0.7056], ["N", "8f", 0, 0.2299, 0.8757], ["N", "16g", 0.1246, 0.1304, 0.2575], ["N", "16g", 0.1312, 0.1471, 0.4996], ["N", "16g", 0.2382, 0.0354, 0.8453]], "relaxed_in": "r²SCAN", "starting_structure": "a calculated one from the Materials Project", "slab": {"atoms": 136, "thickness_A": 32.1, "surface_cell": {"a": 7.82, "b": 7.82, "gamma": 93.9}}}, "ground_state": {"method": "r²SCAN", "program": "dft", "energy_above_hull_meV_per_atom": 0, "magnetic_order": "none"}, "notes_on_the_results": {"notes": ["As cut, the slab has an electric field inside, from a polar cut or from charge that passes between its sides, and it wasn't relaxed. Another termination of this face needn't have one. Such a field tilts a slab's levels, and makes its energy depend on its thickness. So its figures are unreliable, and none is given as a value."], "on_the_method": {"known_error": "None applies, since it gives no value."}}, "run_times": {"this_property": ["The learned potential PET-OMat, first guess at the structure, which DFT may not use (68 atoms): 12 s on 4 vCPUs (Intel Xeon).", "The learned potential PET-OMat, screening and relaxations of candidate slabs, 5 runs: from 10 s (at most 128 atoms) to 12 min (at most 200 atoms, 6 faces) on 16 vCPUs, summing to 23 min.", "r²SCAN relaxation in a fixed cell, 8 runs (cell with vacuum): from 43 s (68 atoms, 9 k-points, 7 steps) to 3.3 min (204 atoms, 3 k-points, 7 steps) on 16 vCPUs, summing to 16 min.", "r²SCAN single point, 20 runs: from 11 s (68 atoms, 4 k-points, cell with vacuum) to 7.2 min (136 atoms, 49 k-points, cell with vacuum) on 16 vCPUs (AMD EPYC), summing to 34 min.", "r²SCAN single point with band energies, 6 runs: from 11 s (68 atoms, 8 k-points, bands at 1 k-point) to 7.1 min (204 atoms, 6 k-points, bands at 17 k-points, cell with vacuum) on 16 vCPUs (AMD EPYC), summing to 21 min.", "HSE06 single point with band energies (68 atoms, 8 k-points, bands at 2 k-points): 89 s on 32 vCPUs (Intel Xeon).", "HSE06 single point, 4 runs (cell with vacuum): from 61 s (68 atoms, 4 k-points) to 7.3 min (136 atoms, 3 k-points) on 16 vCPUs (AMD EPYC), summing to 14 min.", "Together these used 29 vCPU-hours.", "These runs were for 6 cuts of its faces together."]}}